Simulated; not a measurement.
{"formula": "FrHgAmSe3", "space_group": "Cmcm", "property": "magnetic ground state among collinear orders", "method": {"name": "r²SCAN+rVV10", "program": "dft", "known_error": "On compounds of Ce, Yb and the actinides in our tests, it told rightly whether a magnet has a net moment or is an antiferromagnet in 29 of 41, and gave moments to 30 of 43 that have no magnetic order."}, "notes": ["The moments are spins alone, and a site's is that within a sphere whose radius is about 0.4 of its atom's shortest bond.", "A label such as Se1 counts that element's sites, in the structure's order.", "The values with spin–orbit coupling rest on a further run, with no atom moved and the spins started along c. All the others leave it out.", "The polarisation is averaged over about 0.1 eV.", "Nearly all the compounds of Am and Fr from which the hull is built are copies of like elements' compounds, so a missing competing phase is likelier than usual.", "A partly filled 5f shell has several states in r²SCAN, and a calculation can end in one that is up to 0.1 eV per atom above the lowest, with another gap and another ranking of the magnetic orders. In our tests against measurement, r²SCAN bound trivalent americium too weakly, by about 0.8 eV for each Am atom, and tetravalent by 0.4. So it can make americium divalent where it really isn't.", "The moments on americium are the spins alone, without the orbital moment. In trivalent americium, the usual kind, the orbital moment cancels the spin, so americium may really have no moment.", "r²SCAN+rVV10 can give a metal moments that are too large, or that the real one lacks, and can choose the wrong order."], "caution": "Some of these results are doubtful; see the notes after them.", "values": {"magnetic_order": "ferromagnetic", "kind_of_order_is_decided_in_this_method": false, "net_moment_μB_per_formula_unit": 6.0, "magnetisation_T": 0.36, "site_moments_μB": {"Am": 6.03, "Se1": -0.07, "Se2": -0.1}, "spin_polarisation_at_fermi_level_percent": 100, "whole_band_gap_of_the_insulating_spin_eV": 1.9, "with_spin_orbit": {"sizes_of_spin_moments_μB": {"Am": 5.81}, "net_spin_moment_μB_per_formula_unit": 5.85}, "without_it_on_the_same_k_points": {"sizes_of_spin_moments_μB": {"Am": 6.03}, "net_spin_moment_μB_per_formula_unit": 6.0}, "list_of_orders": [{"order": "parallel spins", "energy_meV_per_magnetic_atom": 0}, {"order": "spins opposed in none of the Am–Am pairs at 4.33 Å, none at 5.59 Å and all at 8.31 Å", "energy_meV_per_magnetic_atom": 0.9}, {"order": "spins opposed in none of the Am–Am pairs at 4.33 Å, half at 5.59 Å and none at 8.31 Å", "energy_meV_per_magnetic_atom": 12.8}, {"order": "spins opposed in none of the Am–Am pairs at 4.33 Å, half at 5.59 Å and all at 8.31 Å", "energy_meV_per_magnetic_atom": 15.0}, {"order": "spins opposed in none of the Am–Am pairs at 4.33 Å, all at 5.59 Å and none at 8.31 Å", "energy_meV_per_magnetic_atom": 25}]}, "structure": {"cell": {"a": 4.333, "b": 16.043, "c": 11.189}, "sites": [["Fr", "4c", 0, 0.2567, 0.25], ["Hg", "4c", 0, 0.5457, 0.25], ["Am", "4a", 0, 0, 0], ["Se", "4c", 0, 0.9399, 0.25], ["Se", "8f", 0, 0.3792, 0.5432]], "relaxed_in": "r²SCAN+rVV10", "starting_structure": "a guess, made by putting other elements into another crystal's structure, with its cell estimated from like compounds, by learned potentials and a fit to DFT's volumes"}, "ground_state": {"method": "r²SCAN+rVV10", "program": "dft", "energy_above_hull_meV_per_atom": 0}, "notes_on_the_results": {"notes": ["By their coarse meshes of k-points, the list's energies can be several meV off.", "The magnetic order is undecided, since the lowest states are too close to rank with confidence. One of them has opposed spins and no net moment, and the values are for another. The pairs that Se bridges at over 140° are Am–Se–Am at 5.59 Å (142°).", "This is the lowest state found from nine collinear starts. The list's distances and energies, per Am, are from rougher runs with fewer k-points, on the structure relaxed from parallel spins. With the full k-points, and relaxed only where that promised a gain, the best other state lies 1.0 meV per Am higher. The list leaves out further states, from +26 up.", "It is a half-metal, with its gap in the minority spin. r²SCAN puts the filled 5f levels of americium too high and the empty ones too low, which can close a gap, and then makes its magnetic order and spin polarisation unreliable."]}}